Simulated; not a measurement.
{"formula": "MgZr7", "space_group": "Fm-3m", "property": "electric field gradients and quadrupole couplings", "method": {"name": "r²SCAN", "program": "dft", "known_error": "In our tests on 74 crystals, 83 quadrupole couplings of various elements lay typically 10% from the measured ones, and within 25% four times in five, though small ones can be far off."}, "notes": ["The gradients are for atoms at rest. Vzz is the tensor's principal value of largest size. A coupling is the size of eQVzz/h, for the isotope's tabulated quadrupole moment Q (Stone, IAEA, INDC(NDS)-0833, 2021). A site's number counts its element's sites in the structure's order."], "values": {"sites": {"Mg": {"Vzz_1e21_V_per_m2": 0.0}, "Zr1": {"Vzz_1e21_V_per_m2": 0.0}, "Zr2": {"Vzz_1e21_V_per_m2": -2.68, "asymmetry": 0.11, "Vzz_axis": "along ⟨110⟩ (towards a neighbouring Zr)", "isotope": "91Zr", "quadrupole_coupling_size_MHz": 11.4, "highest_NQR_line_MHz": 3.41}}}, "structure": {"cell": {"a": 9.037}, "sites": [["Mg", "4a", 0, 0, 0], ["Zr", "4b", 0.5, 0.5, 0.5], ["Zr", "24d", 0, 0.25, 0.25]], "relaxed_in": "r²SCAN", "starting_structure": "a calculated one from the Alexandria database"}, "ground_state": {"method": "r²SCAN", "program": "dft", "energy_above_hull_meV_per_atom": 101, "magnetic_order": "none"}, "run_times": {"this_property": ["r²SCAN single point with electric field gradients, 2 runs (8 atoms): 9 s (1,024 k-points) and 14 s (13×13×13 k-mesh) on 4 vCPUs (AMD EPYC)."]}}